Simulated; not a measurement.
{"series": "Monolayers with Br on the site of an atom", "what_changes": "the host", "about": "These values are gathered from the members' own records, and the series may have further members that aren't given here. A pair of members is compared in the methods that have both. The methods disagree on it if two put it in opposite orders, each by more than any stated margin, and it's otherwise too close to tell if one is within that margin. Signs are counted likewise. A percentage is null where the mean size is within the margin. Agreement between methods doesn't show that they're right.", "quantities": [{"quantity": "the neutral defect's formation energy, with every element from its own phase, in eV", "methods_and_checks": ["Plane-wave DFT, of single defects or pairs in free-standing monolayers, in cells of 72 to 252 sites at Γ, with no spin–orbit coupling. Each charge's lowest shape and spin was searched for, and charged cells are corrected to a lone defect. HSE06, r²SCAN+rVV10 and rev-vdW-DF2 are relaxed on their own lattices. The screened hybrid, whose exact exchange follows the sheet's screening, is a single point on HSE06's structure. X_Y is X on a site of Y, v a vacancy, ad an adatom and i an interstitial. The levels missed their lab check, by about 15% of the gap against 12 that were measured on substrates, and ordered those no better than chance. HSE06's type of doping was right in 24 of 26 cases. No formation energy was checked against a measurement."], "members": [{"member": "Br_P in phosphorene", "HSE06": 0.93, "r²SCAN+rVV10": 0.97, "rev-vdW-DF2": 0.78}, {"member": "Br_As in arsenene", "note": "The defect overlaps its images, so this value depends on the cell's size. In r²SCAN+rVV10 it moves by +0.25 eV from Γ to the zone's boundary.", "HSE06": 0.98, "r²SCAN+rVV10": 0.91, "rev-vdW-DF2": 0.69}, {"member": "Br_Sb in antimonene", "note": "The defect overlaps its images, so this value depends on the cell's size. In r²SCAN+rVV10 it moves by +0.12 eV from Γ to the zone's boundary.", "HSE06": 0.35, "r²SCAN+rVV10": 0.26, "rev-vdW-DF2": 0.15}], "agreement": {"margin": 0.1, "all methods": {"on_each_member's_sign": {"agree": 3, "disagree": 0}, "on_each_pair's_order": {"agree": 2, "disagree": 0, "too_close_to_tell": 1}}, "r²SCAN+rVV10 against HSE06": {"on_each_member's_sign": {"agree": 3, "disagree": 0}, "on_each_pair's_order": {"agree": 2, "disagree": 0, "too_close_to_tell": 1}, "mean_difference": -0.04, "mean_absolute_difference_as_percent_of_the_mean_size": 8.8, "mean_absolute_difference_in_changes_between_members_as_percent_of_their_mean_size": 20.6}, "rev-vdW-DF2 against HSE06": {"on_each_member's_sign": {"agree": 3, "disagree": 0}, "on_each_pair's_order": {"agree": 2, "disagree": 0, "too_close_to_tell": 1}, "mean_difference": -0.213, "mean_absolute_difference_as_percent_of_the_mean_size": 28.3, "mean_absolute_difference_in_changes_between_members_as_percent_of_their_mean_size": 22.2}}}, {"quantity": "the (+1/0) level, in eV above the middle of each method's own gap", "methods_and_checks": ["Plane-wave DFT, of single defects or pairs in free-standing monolayers, in cells of 72 to 252 sites at Γ, with no spin–orbit coupling. Each charge's lowest shape and spin was searched for, and charged cells are corrected to a lone defect. HSE06, r²SCAN+rVV10 and rev-vdW-DF2 are relaxed on their own lattices. The screened hybrid, whose exact exchange follows the sheet's screening, is a single point on HSE06's structure. X_Y is X on a site of Y, v a vacancy, ad an adatom and i an interstitial. The levels missed their lab check, by about 15% of the gap against 12 that were measured on substrates, and ordered those no better than chance. HSE06's type of doping was right in 24 of 26 cases. No formation energy was checked against a measurement."], "members": [{"member": "Br_P in phosphorene", "note": "No such level was found in or near the gap."}, {"member": "Br_As in arsenene", "note": "HSE06's gap is 2.27 eV. The defect overlaps its images, so this value depends on the cell's size. In r²SCAN+rVV10 it moves by -0.15 eV from Γ to the zone's boundary. At the charge +1, r²SCAN+rVV10 has another shape or spin than HSE06, and rev-vdW-DF2 starts from that.", "HSE06": -1.22, "screened hybrid": -1.22, "r²SCAN+rVV10": -1.2, "rev-vdW-DF2": -1.1}, {"member": "Br_Sb in antimonene", "note": "HSE06's gap is 1.80 eV. At the charge +1 the carrier is lower when spread over the cell in r²SCAN+rVV10, where a higher state that holds it is counted.", "HSE06": -1.15, "screened hybrid": -1.15, "r²SCAN+rVV10": -1.2, "rev-vdW-DF2": -1.07}], "agreement": {"margin": 0.1, "all methods": {"on_each_member's_sign": {"agree": 2, "disagree": 0}, "on_each_pair's_order": {"agree": 0, "disagree": 0, "too_close_to_tell": 1}}, "screened hybrid against HSE06": {"on_each_member's_sign": {"agree": 2, "disagree": 0}, "on_each_pair's_order": {"agree": 0, "disagree": 0, "too_close_to_tell": 1}, "mean_difference": 0.0, "mean_absolute_difference_as_percent_of_the_mean_size": 0.0, "mean_absolute_difference_in_changes_between_members_as_percent_of_their_mean_size": null}, "r²SCAN+rVV10 against HSE06": {"on_each_member's_sign": {"agree": 2, "disagree": 0}, "on_each_pair's_order": {"agree": 0, "disagree": 0, "too_close_to_tell": 1}, "mean_difference": -0.015, "mean_absolute_difference_as_percent_of_the_mean_size": 3.0, "mean_absolute_difference_in_changes_between_members_as_percent_of_their_mean_size": null}, "rev-vdW-DF2 against HSE06": {"on_each_member's_sign": {"agree": 2, "disagree": 0}, "on_each_pair's_order": {"agree": 0, "disagree": 0, "too_close_to_tell": 1}, "mean_difference": 0.1, "mean_absolute_difference_as_percent_of_the_mean_size": 8.4, "mean_absolute_difference_in_changes_between_members_as_percent_of_their_mean_size": null}}}, {"quantity": "the (0/-1) level, in eV above the middle of each method's own gap", "methods_and_checks": ["Plane-wave DFT, of single defects or pairs in free-standing monolayers, in cells of 72 to 252 sites at Γ, with no spin–orbit coupling. Each charge's lowest shape and spin was searched for, and charged cells are corrected to a lone defect. HSE06, r²SCAN+rVV10 and rev-vdW-DF2 are relaxed on their own lattices. The screened hybrid, whose exact exchange follows the sheet's screening, is a single point on HSE06's structure. X_Y is X on a site of Y, v a vacancy, ad an adatom and i an interstitial. The levels missed their lab check, by about 15% of the gap against 12 that were measured on substrates, and ordered those no better than chance. HSE06's type of doping was right in 24 of 26 cases. No formation energy was checked against a measurement."], "members": [{"member": "Br_P in phosphorene", "note": "HSE06's gap is 1.60 eV.", "HSE06": 0.96, "screened hybrid": 0.79, "r²SCAN+rVV10": 0.71, "rev-vdW-DF2": 0.76}, {"member": "Br_As in arsenene", "note": "HSE06's gap is 2.27 eV.", "HSE06": 0.69, "screened hybrid": 0.63, "r²SCAN+rVV10": 0.65, "rev-vdW-DF2": 0.7}, {"member": "Br_Sb in antimonene", "note": "HSE06's gap is 1.80 eV.", "HSE06": 0.65, "screened hybrid": 0.61, "r²SCAN+rVV10": 0.61, "rev-vdW-DF2": 0.65}], "agreement": {"margin": 0.1, "all methods": {"on_each_member's_sign": {"agree": 3, "disagree": 0}, "on_each_pair's_order": {"agree": 0, "disagree": 0, "too_close_to_tell": 3}}, "screened hybrid against HSE06": {"on_each_member's_sign": {"agree": 3, "disagree": 0}, "on_each_pair's_order": {"agree": 2, "disagree": 0, "too_close_to_tell": 1}, "mean_difference": -0.09, "mean_absolute_difference_as_percent_of_the_mean_size": 11.7, "mean_absolute_difference_in_changes_between_members_as_percent_of_their_mean_size": 41.9}, "r²SCAN+rVV10 against HSE06": {"on_each_member's_sign": {"agree": 3, "disagree": 0}, "on_each_pair's_order": {"agree": 0, "disagree": 0, "too_close_to_tell": 3}, "mean_difference": -0.11, "mean_absolute_difference_as_percent_of_the_mean_size": 14.3, "mean_absolute_difference_in_changes_between_members_as_percent_of_their_mean_size": 67.7}, "rev-vdW-DF2 against HSE06": {"on_each_member's_sign": {"agree": 3, "disagree": 0}, "on_each_pair's_order": {"agree": 1, "disagree": 0, "too_close_to_tell": 2}, "mean_difference": -0.0633, "mean_absolute_difference_as_percent_of_the_mean_size": 9.1, "mean_absolute_difference_in_changes_between_members_as_percent_of_their_mean_size": 67.7}}}]}